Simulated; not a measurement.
{"formula": "NbMnCoIr", "space_group": "Pmmm", "property": "Bader charges", "method": {"name": "r²SCAN, with Bader's analysis of the density", "program": "our DFT code", "known_error": "In our tests on over 100 crystals, our DFT code's and VASP's mean charges of an element differed by 0.01 e in the median, and by about 0.3 e at most, in perchlorates, where our DFT code's match a calculation with all the electrons."}, "notes": ["A Bader charge is not an oxidation state: in a salt it's usually smaller, and in an alloy it also counts how the atoms share the space.", "Our own script averages the atoms' charges, and gives any maximum of the density on a bond between two like atoms of a non-metal or metalloid to those atoms.", "Electrons between the atoms, as in an electride, count as an atom's unless the density has a maximum there.", "The values leave out spin–orbit coupling.", "The remaining notes are on the crystal's structure and ground state.", "r²SCAN puts the magnetic metals Cr, Fe and Co too low in energy beside many of their compounds, so one that has been made can seem unstable, most of all where that element is among its competing phases.", "r²SCAN can give a metal moments that are too large, or that the real one lacks, and can choose the wrong order."], "caution": "The crystal's structure or ground state is in some doubt; see the notes after the results.", "values": {"mean_charges_e": {"Nb": 1.23, "Mn": 0.71, "Co": -0.39, "Ir": -1.55}, "mean_basin_volumes_Å3": {"Nb": 12.9, "Mn": 11.0, "Co": 13.7, "Ir": 20.4}}, "structure": {"cell": {"a": 4.347, "b": 3.106, "c": 4.299}, "sites": [["Nb", "1a", 0, 0, 0], ["Mn", "1d", 0.5, 0, 0.5], ["Co", "1f", 0.5, 0.5, 0], ["Ir", "1g", 0, 0.5, 0.5]], "relaxed_in": "r²SCAN", "starting_structure": "a calculated one from the Alexandria database"}, "ground_state": {"method": "r²SCAN", "program": "our DFT code", "energy_above_hull_meV_per_atom": 73, "magnetic_order": "ferromagnetic"}, "notes_on_the_results": {"notes": ["The remaining notes are on the crystal's structure and ground state.", "The crystal's relaxation moved far from the starting structure."]}, "run_times": {"this_property": ["Our DFT code, r²SCAN single point with Bader charges (4 atoms, 3,630 k-points, spin-polarised): 40 s on 16 vCPUs (AMD EPYC)."]}}